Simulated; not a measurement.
{"formula": "ScZr2Ni2", "space_group": "C2/m", "property": "Bader charges", "method": {"name": "r²SCAN, with Bader's analysis of the density", "program": "our DFT code", "known_error": "In our tests on over 100 crystals, our DFT code's and VASP's mean charges of an element differed by 0.01 e in the median, and by about 0.3 e at most, in perchlorates, where our DFT code's match a calculation with all the electrons."}, "notes": ["Sites are numbered by element in the order of the structure's list, and are given only where an element's atoms differ by 0.05 e or more.", "A Bader charge is not an oxidation state: in a salt it's usually smaller, and in an alloy it also counts how the atoms share the space.", "Our own script averages the atoms' charges, and gives any maximum of the density on a bond between two like atoms of a non-metal or metalloid to those atoms.", "Electrons between the atoms, as in an electride, count as an atom's unless the density has a maximum there."], "structure": {"cell": {"a": 12.834, "b": 3.275, "c": 9.042, "beta": 108.37}, "sites": [["Sc", "4i", 0.0951, 0, 0.1633], ["Zr", "4i", 0.3498, 0, 0.12], ["Zr", "4i", 0.3674, 0, 0.5041], ["Ni", "4i", 0.0319, 0, 0.6504], ["Ni", "4i", 0.2436, 0, 0.7229]], "relaxed_in": "r²SCAN", "starting_structure": "a calculated one, made by putting other elements into a structure from the Materials Project or the Crystallography Open Database and relaxing it with the learned potential PET-OMat"}, "values": {"mean_charges_e": {"Sc": 1.29, "Zr": 1.03, "Ni": -1.63}, "charges_of_unlike_sites_e": {"Zr1": 0.66, "Zr2": 1.4, "Ni1": -1.47, "Ni2": -1.79}, "mean_basin_volumes_Å3": {"Sc": 13.4, "Zr": 17.9, "Ni": 20.1}, "electrons_outside_the_atoms_per_formula_unit": 0.08}, "ground_state": {"method": "r²SCAN", "program": "our DFT code", "energy_above_hull_meV_per_atom": 38, "magnetic_order": "none"}, "notes_on_the_results": {"notes": ["The density has maxima away from the nuclei, whose 0.08 electrons per formula unit belong to no atom."]}, "run_times": {"this_property": ["Our DFT code, r²SCAN single point with Bader charges (10 atoms, 480 k-points): 17 s on 16 vCPUs (AMD EPYC)."]}}